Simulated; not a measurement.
{"material": "amorphous Sb₂₁Si₁₈S₆₁", "nominal_atomic_percent": {"S": 61.0, "Sb": 21.0, "Si": 18.0}, "how_its_cells_were_made": "A learned potential (a NEP) cooled 6 melts of about 100 atoms (starting temperature 1200 K) at 0.7 K/ps, under 0.3 GPa, and another, PET-MAD, annealed them. VASP, in r²SCAN+rVV10 without spin, then relaxed each glass's atoms and volume at 0 K. The melts were cooled under a load, which was chosen to bring six trial glasses near their measured densities. So fast a quench leaves more disorder than a real glass has, and the composition may really crystallise or unmix.", "cell": "Number 6 of 6. One cell's values scatter about the glass's.", "atoms_in_the_cell": {"S": 62, "Sb": 22, "Si": 18}, "structure": {"method": "A learned potential's quench, last relaxed in r²SCAN+rVV10 by our DFT code.", "cubic_cell_side_angstrom": 14.331, "positions_angstrom": {"S": [[2.15, 9.98, 11.2], [7.78, 4.29, 7.08], [5.59, 5.64, 4.87], [1.32, 12.63, 6.18], [8.43, 3.87, 3.29], [10.59, 0.95, 0.85], [7.56, 14.27, 13.31], [6.19, 3.3, 12.45], [9.58, 2.42, 9.57], [0.55, 1.72, 2.08], [3.13, 10.49, 1.81], [13.73, 5.31, 1.41], [11.66, 6.64, 10.4], [11.89, 3.06, 3.62], [3.69, 0.02, 7.91], [5.77, 12.83, 2.2], [0.51, 1.93, 5.32], [12.5, 7.45, 6.99], [7.0, 10.08, 5.96], [6.15, 13.53, 5.53], [0.49, 9.73, 8.11], [4.3, 1.49, 0.35], [3.57, 5.62, 11.85], [8.99, 8.82, 11.74], [13.97, 13.83, 14.13], [0.48, 0.63, 10.78], [3.67, 2.48, 10.3], [3.47, 6.95, 1.83], [11.0, 4.51, 6.98], [9.48, 12.32, 5.99], [12.34, 14.14, 3.84], [8.43, 5.79, 13.41], [11.34, 9.88, 8.81], [3.5, 3.49, 7.01], [1.33, 9.34, 4.68], [12.6, 10.85, 5.69], [11.16, 7.81, 0.47], [0.32, 8.87, 1.23], [9.54, 11.38, 0.06], [5.87, 5.26, 9.56], [2.95, 3.84, 3.52], [7.0, 12.65, 8.52], [3.08, 7.43, 8.85], [5.61, 9.22, 0.22], [0.22, 11.93, 3.03], [6.39, 1.72, 8.15], [9.35, 10.07, 3.05], [0.79, 3.64, 12.91], [13.7, 11.86, 11.3], [12.52, 0.68, 8.1], [9.44, 1.27, 6.46], [11.74, 4.6, 13.14], [4.39, 12.48, 13.2], [11.66, 0.44, 11.55], [5.38, 8.56, 10.86], [3.95, 10.88, 8.53], [9.12, 7.3, 8.26], [7.18, 6.84, 2.13], [3.42, 0.47, 3.87], [9.02, 6.76, 4.9], [14.32, 7.05, 12.91], [12.7, 3.47, 10.06]], "Sb": [[9.89, 11.12, 11.96], [5.22, 8.5, 2.55], [11.94, 11.7, 0.77], [6.69, 2.79, 1.8], [6.24, 5.17, 0.06], [11.28, 5.28, 1.09], [8.71, 2.02, 14.07], [2.64, 8.63, 0.2], [6.4, 11.76, 0.1], [14.13, 6.96, 10.48], [0.67, 4.14, 10.49], [11.62, 9.26, 2.49], [8.68, 8.21, 14.07], [2.52, 12.19, 10.1], [5.23, 0.5, 12.62], [12.52, 10.19, 12.68], [10.34, 1.15, 3.3], [3.55, 13.76, 1.54], [4.87, 3.21, 4.89], [10.15, 0.2, 8.59], [0.16, 12.17, 8.36], [9.43, 9.84, 5.5]], "Si": [[7.46, 5.64, 3.89], [12.92, 1.36, 10.08], [5.8, 14.1, 7.54], [11.18, 7.73, 8.67], [4.87, 4.11, 11.04], [12.89, 9.53, 7.36], [13.78, 5.1, 13.62], [3.62, 9.27, 9.84], [9.48, 3.08, 7.55], [7.44, 12.1, 6.47], [4.3, 2.05, 8.31], [4.51, 6.73, 10.26], [0.33, 11.2, 5.05], [13.54, 13.82, 12.17], [13.47, 1.62, 3.71], [1.92, 1.97, 3.69], [9.28, 5.75, 6.79], [1.22, 10.09, 2.68]]}}, "density": {"method": "The volume that VASP's r²SCAN+rVV10 gave after the learned potential's quench.", "known_error": "It was about 4% under the measured density in 32 chalcogenide glasses and films.", "g_per_cm3": 2.92}, "thermal_conductivity": {"method": "Calculated by the harmonic theory of Allen and Feldman, in r²SCAN+rVV10 without spin, by our plane-wave PAW DFT code. That relaxed the cell's atoms again at its volume, to 0.003 eV/Å, and found its force constants by perturbation theory, at 300 eV and Γ. They were interpolated to 4×4×4 wavevectors, with the long-ranged forces of the Born charges. A mode's diffusivity sums its couplings to the others by the heat flux, and we gave that sum's delta function a Gaussian's standard deviation of 0.62 meV, which is four spacings of the lower half of the modes. The modes have Bose–Einstein statistics, and the structure is frozen at every temperature. Anharmonicity, the long free paths of sound waves, any electrons' heat and a film's interfaces are left out.", "known_error": "It usually reads low, and it failed its check on changes. For about 35 chalcogenide glasses and films at room temperature, it gave a median of about 0.75 of the measured value, and 0.6 to 1.15 for eight in ten. Most bulk selenides read about 0.7, as did Ge₂Sb₂Te₅, the best-measured film, while one laboratory's films and two Te-rich glasses mostly read high. It followed the changes among bulk Ge–Ga–Se glasses, but among like tellurides it did worse than assuming none. Other temperatures are unchecked, and many such glasses soften or crystallise below 600 K.", "at_300_k_w_per_m_k": 0.162, "along_x_y_and_z_at_300_k_w_per_m_k": [0.159, 0.18, 0.146], "by_temperature_w_per_m_k": {"100 K": 0.13, "150 K": 0.145, "200 K": 0.153, "250 K": 0.158, "300 K": 0.162, "400 K": 0.166, "500 K": 0.168, "600 K": 0.169}}, "dielectric_response": {"method": "Perturbation theory in r²SCAN+rVV10 by our DFT code, on one shifted k-point, with the ions' part from the harmonic modes at Γ. One soft mode can dominate that part in a cell.", "known_error": "These weren't checked against measurements, and defect levels in a quenched cell's gap can inflate them. In 99 chalcogenide cells the electronic constant was a median 6% above that of a method in VASP, and the static one 9%.", "electronic_dielectric_constant": 5.26, "static_dielectric_constant": 9.73, "mean_born_charges_e": {"S": -1.53, "Sb": 2.23, "Si": 2.54}}, "run_times": ["r²SCAN+rVV10 relaxation, perturbation theory with a field and Allen–Feldman sums in our DFT code (102 atoms): 636 s on 16 vCPUs (AMD EPYC)."]}